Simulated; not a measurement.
{"formula": "HfNiSn", "space_group": "F-43m", "property": "the elastic constants, and the bulk, shear and Young's moduli", "method": {"name": "small strains, starting from the crystal as relaxed in vdW-DF2", "program": "VASP 6.6.1", "run_in": "vdW-DF2", "as_run": ["VASP strained the relaxed crystal, in vdW-DF2."], "in_general": "The cell is strained slightly along each independent direction, its atoms are relaxed, and the elastic constants are read from the stresses, in the ground state's own method and magnetic order. The moduli are Hill's means for a dense polycrystal at 0 K. They say how a perfect crystal gives at first, and nothing of when it yields or breaks. Our DFT code, VASP or ABINIT gives the forces and stresses, and our own scripts fit the constants to them. Outside our DFT code they also relax the atoms, and they correct VASP's stress for its cutoff."}, "notes": ["VASP strained the relaxed crystal, in vdW-DF2."], "structure": {"cell": {"a": 6.262}, "sites": [["Hf", "4a", 0, 0, 0], ["Ni", "4c", 0.25, 0.25, 0.25], ["Sn", "4b", 0.5, 0.5, 0.5]], "relaxed_in": "vdW-DF2", "starting_structure": "a calculated one from the Materials Project"}, "values": {"bulk_modulus_in_GPa": 106, "shear_modulus_in_GPa": 62, "Young's_modulus_in_GPa": 156}, "notes_on_the_results": {"notes": ["Elastic constants in GPa (atoms relaxed under strains of about 1%): C₁₁ = 191, C₁₂ = 62.8, C₄₄ = 61.2.", "A polycrystal, by Hill's mean: bulk modulus 106 GPa, shear modulus 62.4 GPa, Young's modulus 156 GPa, Poisson's ratio 0.25."]}, "run_times": {"this_calculation": ["The learned potential PET-OMat, finite-difference Hessian to precondition DFT's relaxation, 2 runs (3 atoms): 11 s each on 4 vCPUs (AMD EPYC).", "VASP, vdW-DF2 relaxation in a fixed cell for the elastic constants, 2 runs (3 atoms, 17×17×17 k-mesh, 2 steps): 6.0 to 6.7 min each on 16 vCPUs.", "Together these used 3.4 vCPU-hours."]}}